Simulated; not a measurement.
{"material": "amorphous Hf₅₇Al₃₁Zr₁₂ oxide", "family": "amorphous high-κ oxides", "design": {"base": "Hf", "second": "Zr", "second_percent": 12, "third": "Al", "third_percent": 31, "fourth": null, "fourth_percent": 0, "nitrogen": 0}, "nominal_atomic_percent": {"Al": 10.9, "Hf": 20.04, "O": 64.85, "Zr": 4.22}, "method": "One cell of this glass, which learned potentials quenched from the melt and DFT then relaxed. One cell's values scatter about the glass's. Springs kept the hot anions from pairing. So fast a quench leaves more disorder than a real glass has, and the composition may really crystallise or unmix. VASP then calculated the cells in r²SCAN+rVV10 at one k-point, without spin. A cell counts as relaxed if no force is over 0.15 eV/Å. A learned potential proposes how the ions follow a strain or a field, and directions in which it slides are pinned. That can leave one cell's modulus a fifth too high. The moduli are Voigt's averages, an upper bound. Neighbours are counted within 1.32 times the cation's usual distance to its three nearest anions, and their means are over the cations. The mean bond length averages each kind of bond's median. The formation energy is from the elements' crystals and molecules, whose runs had their own cutoff and k-meshes, with no correction. The electrons' responses are plain r²SCAN's. The spectrum is of independent electrons on a finer mesh, with the empty bands raised by HSE06's shift. Tauc's line is fitted where α is 30,000 to 200,000 per cm, and no gap is given where it ends well below the cells' lowest transitions. The index is at 633 nm, from ε∞ in a finite field, with that spectrum's dispersion.", "check_against_measurements": {"summary": "Against measurements on dense films and bulk glasses of oxides and oxynitrides, this method's mean error, and its root-mean-square error in a change, were: density 1% low and 5% (45 cases); Young's modulus 18% low and 21% (29 cases); index 1% high and 3% (34 cases); dielectric constant κ 3% low and 37% (76 cases); Tauc gap 13% low and 23% (31 cases, and 1 with no value). Over amorphous materials of all sorts, they were 1% high and 2% for 50 bond lengths, and 1% high and 13% for 53 coordination numbers. No formation energy or thermal conductivity was compared.", "properties": {"density": {"bar": "met", "least_change_taken_as_resolved": "12%"}, "Young's modulus": {"bar": "missed, with an error in a change of 21% (23% among films), against a bar of 11% and 64% for predicting no change", "least_change_taken_as_resolved": "26%"}, "refractive index": {"bar": "missed, with an error in a change of 4.1% among films, against a bar of 3.5% and 19% for predicting no change", "least_change_taken_as_resolved": "7%"}, "dielectric constant κ": {"bar": "missed, with an error in a change of 37% (45% among films), against a bar of 15% and 90% for predicting no change", "least_change_taken_as_resolved": "57%"}, "Tauc gap": {"bar": "missed, with an error in a change of 23%, against a bar of 9% and 39% for predicting no change", "least_change_taken_as_resolved": "26%"}, "mean bond length": {"bar": "missed, with an error in a change of 2.7% among films, against a bar of 2% and 22% for predicting no change", "least_change_taken_as_resolved": "4%"}, "mean coordination number": {"bar": "missed, with an error in a change of 13% (15% among films), against a bar of 10% and 69% for predicting no change", "least_change_taken_as_resolved": "17%"}}}, "atoms_in_the_cell": {"Al": 12, "Hf": 20, "O": 66, "Zr": 4}, "density_g_per_cm3": 7.394, "youngs_modulus_gpa": 140.146, "mean_coordination": 5.75, "mean_bond_length_angstrom": 2.026, "formation_energy_ev_per_atom": -3.571, "static_dielectric_constant": 16.543, "refractive_index": 2.001, "tauc_gap_ev": 5.487, "bulk_modulus_gpa": 89.06, "shear_modulus_gpa": 56.614, "electronic_dielectric_constant": 3.899, "hse06_gap_between_levels_at_gamma_ev": 5.339, "failures": [], "structure_from_the_learned_potential": {"cubic_cell_side_angstrom": 10.621, "positions_angstrom": {"Al": [[2.186, 1.477, 0.96], [10.01, 2.902, 5.396], [8.49, 1.458, 3.168], [10.525, 5.472, 7.356], [8.323, 1.36, 7.637], [1.524, 6.599, 3.554], [6.437, 3.387, 6.84], [3.755, 4.975, 8.242], [6.809, 4.186, 3.911], [1.169, 3.775, 9.66], [3.175, 3.831, 2.99], [2.481, 10.367, 6.647]], "Hf": [[10.32, 8.131, 6.052], [5.538, 4.501, 0.903], [4.043, 6.945, 5.966], [3.865, 10.084, 10.131], [0.293, 3.887, 2.197], [6.047, 6.918, 9.499], [8.967, 8.554, 9.122], [2.246, 3.331, 6.334], [9.84, 1.356, 0.077], [3.426, 9.665, 3.058], [0.621, 9.083, 1.345], [5.058, 2.376, 9.18], [4.499, 1.519, 5.09], [1.89, 8.097, 8.402], [6.056, 9.613, 7.702], [2.744, 6.528, 0.598], [0.659, 0.394, 4.155], [9.193, 5.247, 10.538], [7.718, 9.503, 1.406], [5.044, 6.906, 2.879]], "O": [[8.263, 0.951, 1.369], [6.017, 3.109, 5.153], [10.619, 7.053, 4.341], [2.795, 6.37, 9.143], [0.277, 4.205, 6.211], [10.367, 4.625, 8.92], [1.264, 7.129, 1.887], [9.369, 0.241, 4.151], [4.376, 4.328, 9.876], [3.706, 5.363, 2.161], [9.83, 7.039, 10.043], [8.635, 2.219, 6.15], [0.425, 0.615, 1.76], [3.116, 5.254, 6.48], [7.367, 8.294, 10.518], [4.764, 3.527, 7.518], [7.024, 7.975, 2.779], [1.127, 2.119, 10.313], [1.395, 9.326, 3.236], [9.432, 8.545, 2.19], [2.457, 10.124, 8.543], [9.843, 2.775, 3.57], [4.727, 3.166, 2.223], [9.502, 1.582, 8.846], [7.27, 2.732, 2.958], [3.08, 7.092, 4.188], [4.991, 8.744, 3.931], [1.524, 4.828, 3.485], [3.741, 8.097, 1.779], [4.498, 0.821, 3.173], [1.94, 8.396, 10.433], [1.041, 6.824, 6.969], [3.373, 3.172, 4.631], [0.788, 9.872, 5.882], [5.558, 6.124, 4.83], [9.617, 3.331, 0.662], [5.741, 10.297, 0.831], [6.794, 2.14, 8.033], [5.119, 6.224, 7.8], [9.232, 6.609, 7.004], [6.282, 2.709, 0.14], [7.234, 5.342, 10.302], [1.386, 4.806, 0.491], [7.322, 7.762, 8.114], [3.763, 1.543, 10.609], [5.88, 0.147, 5.906], [10.608, 8.831, 8.044], [2.674, 10.39, 1.232], [2.961, 10.614, 4.86], [7.038, 0.124, 3.183], [2.284, 3.751, 8.336], [4.914, 8.592, 9.191], [9.615, 9.831, 10.6], [0.912, 1.966, 5.419], [5.036, 6.533, 0.563], [9.556, 5.523, 1.968], [8.07, 5.338, 4.584], [3.124, 8.592, 6.778], [5.855, 8.22, 6.228], [2.02, 2.672, 2.244], [6.456, 5.337, 2.545], [4.997, 0.401, 8.685], [7.366, 4.766, 7.224], [8.357, 8.132, 5.137], [3.191, 1.486, 6.725], [7.963, 10.208, 7.845]], "Zr": [[6.755, 9.362, 4.598], [7.232, 6.451, 6.341], [5.917, 1.49, 1.802], [8.77, 6.836, 3.295]]}}, "structure_relaxed_by_dft": {"cubic_cell_side_angstrom": 10.608, "positions_angstrom": {"Al": [[2.189, 1.467, 0.974], [9.998, 2.897, 5.399], [8.469, 1.437, 3.171], [10.523, 5.484, 7.343], [8.299, 1.364, 7.636], [1.516, 6.593, 3.551], [6.423, 3.392, 6.836], [3.753, 4.984, 8.216], [6.811, 4.173, 3.904], [1.17, 3.76, 9.65], [3.179, 3.83, 2.993], [2.461, 10.371, 6.639]], "Hf": [[10.3, 8.139, 6.022], [5.548, 4.492, 0.901], [4.041, 6.954, 5.945], [3.885, 10.046, 10.159], [0.304, 3.874, 2.202], [6.043, 6.897, 9.484], [8.948, 8.549, 9.1], [2.249, 3.34, 6.323], [9.838, 1.341, 0.077], [3.403, 9.634, 3.064], [0.615, 9.041, 1.341], [5.023, 2.376, 9.16], [4.49, 1.512, 5.079], [1.884, 8.11, 8.387], [6.025, 9.595, 7.698], [2.755, 6.513, 0.582], [0.651, 0.421, 4.11], [9.195, 5.234, 10.526], [7.712, 9.484, 1.399], [5.053, 6.905, 2.857]], "O": [[8.256, 0.946, 1.364], [6.015, 3.113, 5.148], [10.596, 7.031, 4.328], [2.802, 6.368, 9.118], [0.274, 4.206, 6.205], [10.374, 4.636, 8.91], [1.269, 7.11, 1.88], [9.344, 0.21, 4.152], [4.384, 4.346, 9.855], [3.707, 5.36, 2.161], [9.81, 7.041, 10.052], [8.617, 2.208, 6.142], [0.419, 0.621, 1.78], [3.102, 5.264, 6.46], [7.342, 8.287, 10.492], [4.745, 3.534, 7.492], [7.012, 7.968, 2.769], [1.14, 2.105, 10.308], [1.372, 9.308, 3.235], [9.409, 8.512, 2.182], [2.454, 10.114, 8.541], [9.838, 2.739, 3.57], [4.734, 3.171, 2.237], [9.487, 1.604, 8.836], [7.259, 2.721, 2.949], [3.063, 7.131, 4.17], [4.985, 8.734, 3.924], [1.532, 4.822, 3.488], [3.739, 8.094, 1.751], [4.481, 0.807, 3.165], [1.929, 8.375, 10.417], [1.047, 6.838, 6.949], [3.385, 3.177, 4.631], [0.782, 9.867, 5.864], [5.549, 6.124, 4.802], [9.631, 3.322, 0.657], [5.718, 10.262, 0.834], [6.764, 2.137, 8.027], [5.113, 6.228, 7.764], [9.223, 6.616, 7.005], [6.267, 2.697, 0.127], [7.236, 5.34, 10.304], [1.399, 4.785, 0.495], [7.301, 7.756, 8.099], [3.776, 1.539, 0.036], [5.871, 0.15, 5.908], [10.585, 8.83, 8.026], [2.647, 10.362, 1.238], [2.938, 0.008, 4.845], [7.017, 0.121, 3.165], [2.296, 3.74, 8.333], [4.889, 8.558, 9.18], [9.607, 9.814, 10.59], [0.918, 1.966, 5.411], [5.042, 6.525, 0.574], [9.558, 5.506, 1.966], [8.07, 5.312, 4.593], [3.144, 8.611, 6.762], [5.855, 8.207, 6.208], [2.025, 2.656, 2.264], [6.48, 5.332, 2.539], [4.988, 0.391, 8.705], [7.35, 4.766, 7.251], [8.347, 8.118, 5.126], [3.199, 1.482, 6.721], [7.934, 10.203, 7.868]], "Zr": [[6.747, 9.353, 4.595], [7.223, 6.438, 6.337], [5.893, 1.487, 1.79], [8.749, 6.814, 3.286]]}}, "run_times": ["melt and quench on the learned potential PET-MAD-S 1.6 (with VASP's single points, to correct its pressure), 6 runs (97 to 102 atoms): 7,576 to 8,475 s each on 4 vCPUs (AMD EPYC).", "r²SCAN+rVV10 relaxation in VASP, 6 runs (97 to 102 atoms): 282 to 1,108 s each on 16 vCPUs (AMD EPYC, Intel Xeon).", "r²SCAN response to a field in VASP, 4 runs (97 to 102 atoms): 874 to 1,851 s each on 16 vCPUs (AMD EPYC, Intel Xeon).", "r²SCAN+rVV10 force constants in VASP, 4 runs (97 to 102 atoms): 512 to 4,314 s each on 16 vCPUs (AMD EPYC, Intel Xeon).", "r²SCAN+rVV10 elastic constants in VASP, 6 runs (97 to 102 atoms): 916 to 1,332 s each on 16 vCPUs (AMD EPYC, Intel Xeon).", "HSE06 levels in VASP, 4 runs (97 to 102 atoms): 140 to 232 s each on 16 vCPUs (AMD EPYC, Intel Xeon).", "r²SCAN optical spectrum in VASP, 4 runs (97 to 102 atoms): 481 to 895 s each on 16 vCPUs (AMD EPYC)."]}